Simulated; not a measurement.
{"formula": "Ti2GaN", "space_group": "P6_3/mmc", "property": "optical response and colour of a metal", "method": {"name": "r²SCAN", "program": "dft", "known_error": "In our tests on 21 metals, its reflectance near 633 nm missed the measured one by 4 percentage points in the median, but by 19 to 28 in copper, TiN and AuAl₂, and in an earlier test by 38 in VN."}, "notes": ["The spectrum is that of independent particles, without local fields or spin–orbit coupling. The free electrons' damping isn't calculated, but taken as 0.1 eV. The transitions between bands are smeared by 0.1 eV, and their lifetimes, which would smooth peaks and dips, are left out.", "A reflectance is a flat surface's at normal incidence, and the colour is that of its mirror reflection in daylight. They and ε are means over polarisations. The film is free-standing and has that mean ε, and the sunlight is AM1.5G. The sphere is far smaller than the wavelength, and a value for a range is a mean over photon energy. The dip is the lowest clear local minimum from 390 to 750 nm, and its place is only rough.", "The lowest plasmon is taken as the first energy at which ε₁ rises through zero with an ε₂ under 2, or under 5 if that zero is sharp. The strongest peak of energy loss can lie far higher. Over 8 eV ε₁ often grazes zero, so the plasmon can be many eV wide, and another zero could have counted. Its energy hasn't been tested against measurement."], "structure": {"cell": {"a": 2.997, "c": 13.263}, "sites": [["Ti", "4f", "1/3", "2/3", 0.5869], ["Ga", "2c", "1/3", "2/3", 0.25], ["N", "2a", 0, 0, 0]], "relaxed_in": "r²SCAN", "starting_structure": "a calculated one from the Materials Project"}, "values": {"unscreened_plasma_energy_of_free_electrons_eV": 3.77, "least_unscreened_plasma_energy_over_polarisations_eV": 3.6, "polarisation_of_plasmon_and_onset": "none, as they are those of the mean ε", "lowest_plasmon_eV": 15.84, "interband_onset_eV": null, "reflectance_percent": {"450 nm": 53, "550 nm": 57, "633 nm": 51, "650 nm": 51}, "permittivity_at_633_nm": {"ε1": 6.9, "ε2": 22}, "dip_in_reflectance": {"wavelength_nm": 650, "reflectance_percent": 51}, "interband_ε2": {"0.5 eV": 29, "0.75 eV": 33, "1 eV": 33, "1.25 eV": 25, "1.5 eV": 24, "2 eV": 22, "3 eV": 13, "5 eV": 14}, "colour_CIELAB": {"L*": 79, "a*": -4, "b*": 2, "C*": 4}, "sunlight_absorbed_by_an_opaque_piece_percent": 45, "daylight_through_a_10_nm_film_percent": 19, "width_of_hyperbolic_range_eV": 0.0, "absorption_of_a_small_sphere_in_water_um2_per_um3": {"400 to 700 nm": 14, "700 to 1350 nm": 5.1}, "mean_interband_ε2_from_800_to_2500_nm": 29}, "ground_state": {"method": "r²SCAN", "program": "dft", "energy_above_hull_meV_per_atom": 0, "magnetic_order": "none"}, "notes_on_the_results": {"notes": ["The free electrons' plasma energy is 3.77 eV (3.8 across c and 3.6 along c). The mean ε₁ first rises through zero at 0.63 eV, but with an ε₂ of 37 that is too damped to count as a plasmon. The lowest zero that is sharp, or has little loss, is the plasmon at 15.84 eV.", "Up to 8 eV, the mean ε₂ of the transitions between bands has local peaks of 34 at 0.8 eV and 14 at 5.0 eV. It is already over 1 at 0.3 eV, the lowest energy that is looked at, so no onset is given. A clear window, in which it stays under 1 just above the plasmon, is looked for only where the plasmon lies under 5 eV.", "At 633 nm, depending on the polarisation, it reflects 53% across c and 47% along c, a contrast of 6 points.", "Between 0.5 and 5 eV, a small sphere of it in water absorbs with its most prominent peak at 4.20 eV, where its cross-section for each volume is 41 μm² per μm³ and ε is 1.6 + 6.3i for the polarisation that absorbs most. The sphere's plasmon needs ε₁ near −3.5 and a small ε₂.", "From 2.20 eV to 3.04 eV, ε₁ is negative for one polarisation and positive for another, and that is the widest of several such stretches. But to count as hyperbolic it has to be larger in size than ε₂ in both, and no such range is 0.05 eV wide. Within that stretch it comes nearest at 2.36 eV, where ε is −4.9 + 22i across c and 4.7 + 19i along c."]}, "run_times": {"this_property": ["r²SCAN single point with independent-particle optics (8 atoms, 900 k-points, 54 empty bands): 13 min on 4 vCPUs (AMD EPYC)."]}}